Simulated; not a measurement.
{"formula": "Zr2ZnAl", "space_group": "Cmmm", "property": "orbital make-up of the electronic states", "method": {"name": "r²SCAN, with Löwdin's projections of the states", "program": "our DFT code", "known_error": "In our tests on 61 crystals, our DFT code and VASP agreed within 0.05 eV on a centre and 1 point on a share nine times in ten, but another choice of orbitals often changes a share by 10 to 60% of itself, and typically moves a centre by 0.1 eV, or by 0.3 for an early metal's d and 0.7 for a metal's p."}, "notes": ["Our DFT code projects the states on free atoms' orbitals, made orthogonal by Löwdin's method, and our own script averages over energy, so counts and shares are approximate.", "A shell's centre is the mean energy of the middle 80% of its filled states, over all its element's atoms, and its marks are the means around their 10% and 90% points. Its count includes its share of the bonds, so a formally empty shell has one too.", "In our tests against measurement (in arXiv:1505.05245 and arXiv:2007.11150), r²SCAN put the d states of Zn and Cd 1.6 to 3.2 eV too high.", "Energies are from the Fermi level, and states are counted down to −17 eV. A shell may have gaps between its marks, so its centre is a mean and needn't be a level. Weight in a distant band can pull a mark far out, and the centre too.", "Densities of states are of both spins, and are converged to about 5%, except beside narrow peaks and in dips. Those at the Fermi level are averaged over about 0.1 eV, so beside a steep edge they take in its tail.", "The rest of the states lies in shells that aren't named, such as most elements' outer s, or in no orbital, as between the atoms. Most metals' empty p shells aren't projected on, so their neighbours' counts and shares take in part of that weight."], "structure": {"cell": {"a": 6.117, "b": 8.056, "c": 3.051}, "sites": [["Zr", "4e", 0.25, 0.25, 0], ["Zn", "2c", 0.5, 0, 0.5], ["Al", "2d", 0, 0, 0.5]], "relaxed_in": "r²SCAN", "starting_structure": "a calculated one from the Alexandria database"}, "values": {"filled_shells": {"Zr 4d": {"electrons_per_atom": 3.3, "centre_eV": -1.68, "lower_mark_eV": -4.7, "upper_mark_eV": -0.3}, "Zn 3d": {"electrons_per_atom": 9.9, "centre_eV": -7.21, "lower_mark_eV": -7.4, "upper_mark_eV": -7.0}, "Al 3p": {"electrons_per_atom": 2.4, "centre_eV": -2.55, "lower_mark_eV": -5.7, "upper_mark_eV": -0.7}}, "states_at_the_fermi_level_per_eV_per_atom": 0.69, "mean_states_per_eV_per_atom_in_ranges_from_the_fermi_level": {"−1.5 to 0 eV": 0.81, "−0.3 to 0 eV": 0.69, "0 to 0.3 eV": 0.67, "0 to 1.5 eV": 0.54}, "shares_at_the_fermi_level_percent": {"Zr 4d": 80, "Al 3p": 10, "the rest": 9}, "states_at_the_fermi_level_per_eV_per_atom_of_its_element": {"Zr 4d": 1.11, "Zn 3d": 0.012, "Al 3p": 0.28}}, "ground_state": {"method": "r²SCAN", "program": "our DFT code", "energy_above_hull_meV_per_atom": 63, "magnetic_order": "none"}, "notes_on_the_results": {"notes": ["Within 1.5 eV of the Fermi level the density of states, per eV and atom and averaged over about 0.1 eV, is highest (1.08) at −1.15 eV. It stays above half of that from −2.58 to +0.42 eV, which reaches beyond those 1.5 eV. Within 1.5 eV of the Fermi level it is lowest (0.45) at +1.05 eV."]}, "run_times": {"this_property": ["Our DFT code, r²SCAN single point with density of states (4 atoms, 588 k-points, 4,116-point k-mesh for the density of states): 33 s on 4 vCPUs (Intel Xeon)."]}}